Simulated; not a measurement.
{"formula": "FeF2", "space_group": "Pbca", "property": "magnetic ground state among collinear orders", "method": {"name": "r²SCAN+U (U = 2.5 eV on Fe)", "program": "dft", "known_error": "On oxides and halides with a U in our tests, it told rightly whether a magnet has a net moment or is an antiferromagnet in 158 of 184, missed measured ordered moments by 0.3 μB on average, and gave an order to 10 of 11 that really have none. Its competing phases and elements may have used any of our builds. Put on one zero, their energies agreed within 0.13 meV per atom in nine of ten, but about one magnetic run in fifty ended in another state."}, "notes": ["The moments are spins alone, and a site's is that within a sphere whose radius is about 0.4 of its atom's shortest bond.", "In our tests on five chlorides and bromides, the gap in r²SCAN with a U was up to 1.5 eV too narrow. We have tested no fluoride, whose gap may be several eV too narrow.", "With a U, an order of the d orbitals can distort a crystal far more than it really does."], "caution": "Some of these results are doubtful; see the notes after them.", "values": {"magnetic_order": "antiferromagnetic", "kind_of_order_is_decided_in_this_method": true, "net_moment_μB_per_formula_unit": 0.0, "site_moments_μB": {"Fe": [3.47, -3.47]}, "list_of_orders": [{"order": "the ground state's order (spins opposed in all of the Fe–Fe pairs at 3.61 Å, all at 3.63 Å and none at 3.65 Å)", "energy_meV_per_magnetic_atom": -14.7}, {"order": "spins opposed in half of the Fe–Fe pairs at 3.61 Å, all at 3.63 Å and half at 3.65 Å", "energy_meV_per_magnetic_atom": -12.6}, {"order": "spins opposed in all of the Fe–Fe pairs at 3.61 Å, half at 3.63 Å and half at 3.65 Å", "energy_meV_per_magnetic_atom": -12.4}, {"order": "spins opposed in none of the Fe–Fe pairs at 3.61 Å, all at 3.63 Å and all at 3.65 Å", "energy_meV_per_magnetic_atom": -10.9}, {"order": "parallel spins", "energy_meV_per_magnetic_atom": 0}]}, "measured": ["Measured on FeF2 (amorphous): saturation moment per atom 1.3 μB (film, approximate; saturated at high field, below 21 K, magnetization)."], "structure": {"cell": {"a": 5.074, "b": 5.201, "c": 5.132}, "sites": [["Fe", "4a", 0, 0, 0], ["F", "8c", 0.1676, 0.1555, 0.3479]], "relaxed_in": "r²SCAN+U (U = 2.5 eV on Fe)", "starting_structure": "a calculated one from the Alexandria database"}, "ground_state": {"method": "r²SCAN+U", "program": "dft", "energy_above_hull_meV_per_atom": 29}, "notes_on_the_results": {"notes": ["By their coarse meshes of k-points, the list's energies can be several meV off.", "The crystal's relaxation began in space group Pa-3 with 12 atoms in the primitive cell, and didn't keep that symmetry.", "The crystal lies 29 meV per atom above another structure of this formula, a measured one (COD 9007536) in space group P4_2/mnm.", "Spins are opposed in all of the Fe–Fe pairs at 3.61 Å and in all at 3.63 Å. The spins form alternating (100) layers, 2.5 Å apart.", "This is the lowest state found from 16 collinear starts. The list's distances and energies, per Fe, are from rougher runs with fewer k-points, on the structure relaxed from parallel spins. With the full k-points, and relaxed only where that promised a gain, this state lies 14.7 meV per Fe below parallel spins. Relaxing this order promised next to no gain, so its structure is the one to which the parallel start relaxed. The list leaves out further states, from −10.4 up.", "The electrons with a U may settle in several states, and this is the lowest that a search found in this cell. The orbitals with a U have less symmetry than the starting structure, and the atoms were free to follow."]}}